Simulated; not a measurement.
{"formula": "La2MgIrO6", "space_group": "R-3", "property": "electronic permittivity and Born charges", "method": {"name": "HSE06 perturbation theory, with the ions held, on the structure from r²SCAN, in its magnetic order and averaged over that order's domains", "program": "dft", "known_error": "In our tests of HSE06 on 15 magnetic insulators, beside four in which it gave no value or didn't finish, the electronic permittivity was typically 6% from the measured one, and no crystal's mean error was much over 10%, except in two compounds of Eu, whose values were 20 and 51% too high, but no tested crystal had a moment on a 4d or 5d metal."}, "notes": ["HSE06, or a U, can also open a gap in a crystal that is really a metal, and an insulator's response then doesn't apply to it.", "The indices and the reflectance, at normal incidence, hold well below the gap and above the vibrations, and the polarisability is by Clausius and Mossotti's relation. A single permittivity is a mean over directions, and the single index and the reflectance follow from the mean electronic permittivity. The principal indices are listed lowest first, and the birefringence is their spread.", "Tensors have x along a and y in the plane of a and b, and a Born tensor is that of the atom at its site's listed position, with a row for each direction of the field.", "The structure's stability wasn't tested in HSE06.", "The remaining notes are on the crystal's structure and ground state.", "Without a U, r²SCAN can turn an insulating oxide or halide with moments into a metal.", "The magnetic orders were compared without spin–orbit coupling, which is strong on Ir, and can change which is lowest.", "r²SCAN can give a metal moments that are too large, or that the real one lacks, and can choose the wrong order."], "caution": "Some of these results are doubtful; see the notes after them.", "values": {"electronic_permittivity": 4.95, "refractive_index": 2.22, "principal_refractive_indices": [2.194, 2.24, 2.24], "birefringence": 0.046, "reflectance_below_the_gap": 0.144, "electronic_polarisability_Å3_per_formula_unit": 16.7, "electronic_permittivity_tensor": [[5.02, 0, 0], [0, 5.02, 0], [0, 0, 4.81]], "born_charges_e": [{"site": "La", "mean": 4.28, "tensor": [[4.43, 0.25, 0], [-0.25, 4.43, 0], [0, 0, 3.99]]}, {"site": "Mg", "mean": 2.57, "tensor": [[2.59, -0.26, 0], [0.26, 2.59, 0], [0, 0, 2.52]]}, {"site": "Ir", "mean": 3.18, "tensor": [[3.46, -0.32, 0], [0.32, 3.46, 0], [0, 0, 2.6]]}, {"site": "O", "mean": -2.39, "tensor": [[-2.21, -0.25, 0.27], [-0.27, -2.76, 0.41], [0.28, 0.51, -2.18]]}]}, "structure": {"cell": {"a": 5.669, "c": 13.288}, "sites": [["La", "6c", 0, 0, 0.2511], ["Mg", "3a", 0, 0, 0], ["Ir", "3b", 0, 0, 0.5], ["O", "18f", 0.0019, 0.4247, 0.2489]], "relaxed_in": "r²SCAN", "starting_structure": "a calculated one from the Alexandria database"}, "ground_state": {"method": "r²SCAN", "program": "dft", "energy_above_hull_meV_per_atom": 7, "magnetic_order": "ferromagnetic", "kind_of_order_is_decided_in_this_method": false}, "notes_on_the_results": {"notes": ["The crystal has no gap in r²SCAN, and a separate run found one of 1.21 eV in HSE06. That gap is without spin–orbit coupling, which could narrow or close it.", "Where the gap without exact exchange is narrow or closed, as it is here, HSE06's electronic permittivity can be far off.", "The remaining notes are on the crystal's structure and ground state.", "The crystal lies 7 meV per atom above another structure of this formula, one from the Materials Project in space group P2_1/c.", "The magnetic order is undecided, since the lowest states are too close to rank with confidence.", "A distortion to a lower symmetry strains the crystal by up to 1.0% and shifts atoms by up to 0.05 Å, which is averaged out in the structure that is given."]}, "run_times": {"this_property": ["HSE06 single point (10 atoms, 4×4×4 k-mesh, spin-polarised): 58 s on 16 vCPUs (Intel Xeon).", "HSE06 DFPT permittivity and Born charges with their ground state (10 atoms, 4×4×4 k-mesh, further k-points of its own for the field's response, spin-polarised): 8.7 min on 16 vCPUs (Intel Xeon).", "Together these used 2.6 vCPU-hours."]}}